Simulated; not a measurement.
{"formula": "Y2Cu2O5", "space_group": "C2/m", "property": "infrared spectrum", "method": {"name": "r²SCAN, from the harmonic vibrations at Γ and the Born charges, with those charges from Berry phases, and with the electronic permittivity in HSE06", "program": "dft", "known_error": "In our tests of r²SCAN on 200 measured infrared and Raman lines of 41 crystals, half of the frequencies were within 1.6% and nine in ten within 7%, soft ones worst, but no intensity was compared with a measurement; none of those tests was on a magnet."}, "notes": ["In our tests HSE06's electronic permittivity was 5% below the measured one in MnO, and 7 to 25% below PBEsol+U's in four oxides.", "By symmetry, the optical modes are 8Ag + 4Bg, seen in Raman spectra alone; and 4Au + 8Bu, seen in infrared spectra alone.", "Only a few kinds of bond are examined in naming a mode's motion, so it may also stretch others.", "The magnetic order has less symmetry than the atoms, and the modes are averaged over its domains, so any splitting that it causes is left out.", "The lines are at their harmonic, transverse frequencies. Stability away from Γ wasn't calculated. Intensities are areas, averaged over directions and for a mole of the formula as it's written. A relative one has the largest as 100, and is null where symmetry forbids the line. Brackets give the direction of the field that is absorbed. Only the main shares of the kinetic energy are given.", "The remaining notes are on the crystal's structure and ground state.", "r²SCAN can choose the wrong magnetic order, or give one to a crystal that really has none."], "caution": "Some of these results are doubtful; see the notes after them.", "values": {"infrared_active_lines": 12, "strongest_line_cm-1": 525, "its_intensity_km_per_mol": 968, "total_intensity_km_per_mol": 6330, "highest_polar_longitudinal_frequency_cm-1": 723, "lines": [{"frequency_cm-1": 101, "symmetry": "Ag", "relative_intensity": null, "raman_active": true, "kinetic_energy": "Y 49%, Cu 48%"}, {"frequency_cm-1": 132, "symmetry": "Bg", "relative_intensity": null, "raman_active": true, "kinetic_energy": "Y 76%, Cu 17%"}, {"frequency_cm-1": 143, "symmetry": "Bu (⊥ b)", "relative_intensity": 10, "raman_active": false, "kinetic_energy": "Cu 57%, Y 41%"}, {"frequency_cm-1": 156, "symmetry": "Ag", "relative_intensity": null, "raman_active": true, "kinetic_energy": "Cu 51%, Y 44%"}, {"frequency_cm-1": 157, "symmetry": "Au (∥ b)", "relative_intensity": 38, "raman_active": false, "kinetic_energy": "Y 45%, Cu 30%, O 25%"}, {"frequency_cm-1": 188, "symmetry": "Bu (⊥ b)", "relative_intensity": 42, "raman_active": false, "kinetic_energy": "O 49%, Y 34%, Cu 17%"}, {"frequency_cm-1": 192, "symmetry": "Bg", "relative_intensity": null, "raman_active": true, "kinetic_energy": "Cu 69%, Y 21%"}, {"frequency_cm-1": 217, "symmetry": "Ag", "relative_intensity": null, "raman_active": true, "kinetic_energy": "Y 54%, Cu 34%"}, {"frequency_cm-1": 225, "symmetry": "Bu (⊥ b)", "relative_intensity": 46, "raman_active": false, "kinetic_energy": "O 75%, Y 18%"}, {"frequency_cm-1": 258, "symmetry": "Ag", "relative_intensity": null, "raman_active": true, "kinetic_energy": "Y 44%, O 30%, Cu 26%"}, {"frequency_cm-1": 274, "symmetry": "Bu (⊥ b)", "relative_intensity": 77, "raman_active": false, "kinetic_energy": "O 71%, Cu 18%"}, {"frequency_cm-1": 309, "symmetry": "Au (∥ b)", "relative_intensity": 66, "raman_active": false, "kinetic_energy": "O 73%, Cu 26%"}, {"frequency_cm-1": 323, "symmetry": "Ag", "relative_intensity": null, "raman_active": true, "kinetic_energy": "O 94%"}, {"frequency_cm-1": 358, "symmetry": "Bu (⊥ b)", "relative_intensity": 51, "raman_active": false, "kinetic_energy": "O 82%, Cu 16%"}, {"frequency_cm-1": 366, "symmetry": "Ag", "relative_intensity": null, "raman_active": true, "kinetic_energy": "O 80%, Cu 19%"}, {"frequency_cm-1": 392, "symmetry": "Ag", "relative_intensity": null, "raman_active": true, "kinetic_energy": "O 87%"}, {"frequency_cm-1": 400, "symmetry": "Au (∥ b)", "relative_intensity": 80, "raman_active": false, "kinetic_energy": "O 92%"}, {"frequency_cm-1": 444, "symmetry": "Bu (⊥ b)", "relative_intensity": 13, "raman_active": false, "kinetic_energy": "O 96%"}, {"frequency_cm-1": 449, "symmetry": "Bg", "relative_intensity": null, "raman_active": true, "kinetic_energy": "O 94%"}, {"frequency_cm-1": 525, "symmetry": "Bu (⊥ b)", "relative_intensity": 100, "raman_active": false, "kinetic_energy": "O 94%", "motion": "stretches Cu–O"}, {"frequency_cm-1": 542, "symmetry": "Bg", "relative_intensity": null, "raman_active": true, "kinetic_energy": "O 90%", "motion": "stretches Cu–O"}, {"frequency_cm-1": 563, "symmetry": "Au (∥ b)", "relative_intensity": 84, "raman_active": false, "kinetic_energy": "O 90%", "motion": "stretches Cu–O"}, {"frequency_cm-1": 613, "symmetry": "Ag", "relative_intensity": null, "raman_active": true, "kinetic_energy": "O 90%", "motion": "stretches Cu–O"}, {"frequency_cm-1": 641, "symmetry": "Bu (⊥ b)", "relative_intensity": 48, "raman_active": false, "kinetic_energy": "O 89%", "motion": "stretches Cu–O"}]}, "structure": {"cell": {"a": 12.34, "b": 3.894, "c": 4.89, "beta": 111.68}, "sites": [["Y", "4i", 0.3816, 0, 0.0977], ["Cu", "4i", 0.1033, 0, 0.3983], ["O", "2a", 0, 0, 0], ["O", "4i", 0.1903, 0, 0.8042], ["O", "4i", 0.4096, 0, 0.6245]], "relaxed_in": "r²SCAN", "starting_structure": "a calculated one from the Alexandria database"}, "ground_state": {"method": "r²SCAN", "program": "dft", "energy_above_hull_meV_per_atom": 61, "magnetic_order": "antiferromagnetic"}, "notes_on_the_results": {"notes": ["The second strongest line, at 563 cm⁻¹, is 84% as strong as the strongest, so a small error could make them change places.", "The Born charges, as means over directions and each element's atoms, are 3.93 for Y, 1.70 for Cu and −2.25 for O. A line's dipole needn't follow from the mean Born charges, since their principal values run from 0.50 to 2.46 for Cu and from −3.31 to −1.50 for O.", "The remaining notes are on the crystal's structure and ground state.", "Another structure of this formula, a measured one (COD 1539599) in space group Pna2_1, lies 30 meV per atom below the crystal.", "Without a U, the gap in r²SCAN of a compound with moments on an open d shell can be several times too narrow."]}, "run_times": {"this_property": ["r²SCAN finite-difference Γ-point phonons with their ground state (18 atoms, 120 k-points, spin-polarised): 4.7 min on 16 vCPUs (AMD EPYC).", "r²SCAN single point with Berry-phase polarisation, 28 runs (18 atoms, 240 k-points, spin-polarised): 36 to 98 s each on 16 vCPUs, summing to 26 min.", "HSE06 single point (18 atoms, 48 k-points, spin-polarised): 2.1 min on 16 vCPUs (Intel Xeon).", "HSE06 DFPT permittivity and Born charges with their ground state (18 atoms, 48 k-points, further k-points of its own for the field's response, spin-polarised): 22 min on 32 vCPUs (Intel Xeon).", "Together these used 20 vCPU-hours."]}}